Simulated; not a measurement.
{"formula": "Ba7Ti2Nb4O21", "space_group": "R-3m", "property": "refractive index and optical absorption", "method": {"name": "r²SCAN by independent particles, moved to HSE06's gap, without excitons, local fields, phonons or spin–orbit coupling", "program": "dft", "known_error": "In our tests on 54 crystals with direct gaps over 1.2 eV, it missed the refractive index measured below the gap by 3% on average, while Abbe numbers were about a quarter too high, and absorption near the edge was often only half the measured."}, "notes": ["The onsets share the error of HSE06's gap. In our tests on 35 oxides of early transition metals to which it gave over 4 eV, HSE06's gap was always wider than the measured one, mostly an edge of absorption, by 1.0 eV on average.", "Coordinates of k are in the reciprocal axes of the conventional cell.", "The remaining notes are on the crystal's structure and ground state.", "In a wide-gap oxide of Ti, V, Nb, Ta, Mo or W, the gap in r²SCAN is typically 0 to 15% below the measured edge of absorption, by our tests."], "values": {"refractive_index_at_long_wavelengths": 2.15, "electronic_permittivity": 4.62, "refractive_index_at_589_nm": 2.21, "refractive_index_at_589_nm_by_polarisation": {"across c": 2.25, "along c": 2.14}, "birefringence_at_long_wavelengths": 0.102, "birefringence_at_589_nm": 0.113, "abbe_number": 26, "onset_of_direct_absorption_at_1_per_μm_eV": 4.42, "onset_above_band_gap_eV": 0.39, "onset_of_direct_absorption_at_10_per_μm_eV": 4.83, "direct_absorption_at_589_nm_per_μm": 0, "efficiency_of_an_ideal_solar_cell_0.5_μm_thick_by_direct_absorption_percent": 0.0}, "structure": {"cell": {"a": 5.775, "c": 49.599}, "sites": [["Ba", "3a", 0, 0, 0], ["Ba", "6c", 0, 0, 0.1497], ["Ba", "6c", 0, 0, 0.236], ["Ba", "6c", 0, 0, 0.3817], ["Ti", "6c", 0, 0, 0.0749], ["Nb", "6c", 0, 0, 0.3079], ["Nb", "6c", 0, 0, 0.4559], ["O", "9e", 0.5, 0, 0], ["O", "18h", 0.1626, 0.8374, 0.0927], ["O", "18h", 0.1636, 0.8364, 0.4729], ["O", "18h", 0.1642, 0.8358, 0.7128]], "relaxed_in": "r²SCAN", "starting_structure": "a calculated one from the Materials Project"}, "ground_state": {"method": "r²SCAN", "program": "dft", "energy_above_hull_meV_per_atom": 1, "magnetic_order": "none"}, "notes_on_the_results": {"notes": ["Every transition is moved up by 0.91 eV, which makes the least direct gap 4.04 eV, as in HSE06. That is also its band gap, to within 0.02 eV.", "The transition across r²SCAN's least direct gap, at the zone-boundary point k = (0, 0, 1.5), is forbidden or nearly so: its Kane energy 2|p|²/m is under 0.01 eV. The first transition at that point whose mean Kane energy is 1 eV or more lies 0.42 eV higher.", "Direct absorption that is under 1 per μm, but can still matter in a thick piece, begins at the least direct gap of 4.04 eV.", "The polarisations' onsets lie close together: their spread, from where one reaches 1 per μm to where all do, is 0.07 eV.", "Up to 11 eV, the mean ε₂, smoothed by 0.1 eV, has a peak of 6.8 at 6.4 eV."]}, "run_times": {"this_property": ["HSE06 single point with band energies (34 atoms, 16 k-points, bands at 2 k-points): 34 s on 16 vCPUs (Intel Xeon).", "r²SCAN single point with independent-particle optics (34 atoms, 49 k-points, 303 bands, k·p interpolation between the k-points): 1.8 min on 4 vCPUs (AMD EPYC).", "r²SCAN single point with independent-particle optics (34 atoms, 49 k-points, 1 k-point for the optics, 119 empty bands): 36 s on 4 vCPUs (AMD EPYC).", "Together these used 19 vCPU-minutes."]}}